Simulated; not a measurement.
{"formula": "SrYInBr6", "space_group": "P-31c", "property": "orbital make-up of the electronic states", "method": {"name": "r²SCAN+rVV10, with Löwdin's projections of the states", "program": "our DFT code", "known_error": "In our tests on 61 crystals, our DFT code and VASP agreed within 0.05 eV on a centre and 1 point on a share nine times in ten, but another choice of orbitals often changes a share by 10 to 60% of itself, and typically moves a centre by 0.1 eV, or by 0.3 for an early metal's d and 0.7 for a metal's p."}, "notes": ["Our DFT code projects the states on free atoms' orbitals, made orthogonal by Löwdin's method, and our own script averages over energy, so counts and shares are approximate.", "A shell's centre is the mean energy of the middle 80% of its filled states, over all its element's atoms, and its marks are the means around their 10% and 90% points. Its count includes its share of the bonds, so a formally empty shell has one too.", "Energies are from the valence-band top, and states are counted down to −17 eV. A shell may have gaps between its marks, so its centre is a mean and needn't be a level. Weight in a distant band can pull a mark far out, and the centre too.", "The shares of the highest filled and the lowest empty state are means over any states that are degenerate with them. Those within 0.3 eV can differ, since a flatter band nearby can outweigh that state.", "The rest of the states lies in shells that aren't named, such as most elements' outer s, or in no orbital, as between the atoms. Most metals' empty p shells aren't projected on, so their neighbours' counts and shares take in part of that weight.", "The empty d shell of Sr is projected on for the shares, and not for the counts.", "The d shells of Sr and Y are wide enough to take in part of the neighbours' states, so their weight in the filled states can be too high.", "These states are calculated without spin–orbit coupling, which would split Br 4p and In 5p.", "The remaining notes are on the crystal's structure and ground state.", "The gap of a halide in r²SCAN+rVV10 is typically 25 to 35% too narrow, by our tests."], "structure": {"cell": {"a": 7.595, "c": 13.278}, "sites": [["Sr", "2c", "1/3", "2/3", 0.25], ["Y", "2d", "2/3", "1/3", 0.25], ["In", "2b", 0, 0, 0], ["Br", "12i", 0.0237, 0.377, 0.6277]], "relaxed_in": "r²SCAN+rVV10", "starting_structure": "a calculated one from the Alexandria database"}, "values": {"filled_shells": {"Y 4d": {"electrons_per_atom": 1.7, "centre_eV": null, "lower_mark_eV": null, "upper_mark_eV": -2.0}, "In 5s": {"electrons_per_atom": 2.0, "centre_eV": -2.26, "lower_mark_eV": -4.4, "upper_mark_eV": -0.3}, "In 5p": {"electrons_per_atom": 0.8, "centre_eV": null, "lower_mark_eV": null, "upper_mark_eV": -2.1}, "Br 4p": {"electrons_per_atom": 5.5, "centre_eV": -2.47, "lower_mark_eV": -3.5, "upper_mark_eV": -1.6}}, "shares_within_0.3_eV_of_the_valence_band_top_percent": {"Br 4p": 50, "In 5s": 45, "Y 4d": 1, "Sr 4d": 1, "the rest": 3}, "shares_within_0.3_eV_of_the_conduction_band_bottom_percent": {"Y 4d": 63, "In 5p": 21, "Br 4p": 5, "Sr 4d": 5, "the rest": 5}, "shares_of_the_highest_filled_state_percent": {"Br 4p": 54, "In 5s": 45, "the rest": 2}, "shares_of_the_lowest_empty_state_percent": {"Y 4d": 63, "In 5p": 26, "Sr 4d": 5, "Br 4p": 2, "the rest": 4}}, "ground_state": {"method": "r²SCAN+rVV10", "program": "our DFT code", "energy_above_hull_meV_per_atom": 44, "magnetic_order": "none"}, "notes_on_the_results": {"notes": ["Part of Y 4d lies far down, among the s bands, which pull its lower mark down to −13.5 eV, and can pull its centre too, which comes out at −3.87 eV, so neither is given as a value.", "Part of In 5p lies far down, among the s bands, which pull its lower mark down to −14.6 eV, and can pull its centre too, which comes out at −4.83 eV, so neither is given as a value."]}, "run_times": {"this_property": ["Our DFT code, r²SCAN+rVV10 single point with density of states, 2 runs (18 atoms, 48 k-points, 405-point k-mesh for the density of states): 28 to 32 s each on 16 vCPUs (Intel Xeon).", "Of these, the runs added for the analysis of the shells (methods run: r²SCAN+rVV10) used 7.5 vCPU-minutes.", "Of these, the runs added for the analysis of the band edges (methods run: r²SCAN+rVV10) used 8.5 vCPU-minutes.", "A calculation may also rest on runs that weren't added for it."]}}